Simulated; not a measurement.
{"material": "amorphous La₀.₈Al₀.₂O₁.₅ on GaN", "family": "amorphous insulators on GaN and silicon carbide", "design": {"channel": "GaN", "host": "La", "guest": "Al", "share": 0.2, "nitrogen": 0}, "what": "one periodic stack of amorphous La₀.₈Al₀.₂O₁.₅ and GaN(0001), with two interfaces", "formula": "Al8Ga120La32H18N120O69", "method": "Quenched from the melt with the learned potential PET-MAD, and partly relaxed in r²SCAN with the channel's inner planes held. The barriers use this stack's line-up, HSE06 edges for the channel, and dielectric-dependent PBE0 edges for the vibrating glass. The channel is two mirrored halves, whose backs are capped with hydrogen and face each other across a gap.", "check_against_measurements": {"summary": "Barriers for holes were compared with 18 photoemission values from three groups, mostly of simple oxides on GaN. A change of insulator within one group's values was 0.63 eV off, against 1.03 eV for predicting no change, but among the metal oxides alone it was hardly better than predicting no change. Barriers for electrons failed the same check (1.6 eV off, no better than no change), and oxynitrides, the interface's own dipole and the other properties are unchecked.", "properties": {"barrier for holes": {"bar": "missed, with an error in a change of 0.63 eV, where 0.5 was allowed and predicting no change gives 1.03", "least_change_taken_as_resolved": "0.65 eV"}}, "failed": {"barrier for electrons": "an error in a change of 1.63 eV, against a bar of 0.50 and 1.60 for predicting no change"}}, "known_limit": "Against 12 measured cases on GaN and SiC, ten of this method's conduction edges were within about 0.8 eV, as often high as low. MgO's was about 3 eV too low, and that of an oxide of Al and Ti 1.5 eV too high. So a change in the barrier for electrons between insulators was no better than predicting none.", "caveats": ["By our own rule, a cell is partly crystallised if its cations' strongest Bragg peak is over half a perfect crystal's. Glassy ones have 0.15 to 0.4 of it, and some lie between.", "The hybrid's gaps of these glasses can miss those of real films by about 2 eV either way. Silica's is 9.9 eV against a measured 8.9 (Afanas'ev and Stesmans, 2000), and MgO's barriers on GaN are 2.3 eV for holes and 0.1 for electrons, against a measured 1.2 and 2.8 (Supardan and colleagues, 2019)."], "against_photoemission": "This very pair wasn't compared. In the check's La₂O₃ on GaN, the barrier for holes is 0.97 eV below one group's measured value. This design may miss by another amount.", "quench_ps": 13.8, "partly_crystallised": false, "strongest_bragg_peak_of_the_cations": 0.335, "barriers_ev": {"electrons": 2.254, "holes": 0.081}, "r2scan_gap_at_one_k_point_ev": 1.79, "largest_force_left_ev_angstrom": 0.207, "structure_from_learned_potential": {"lattice_angstrom": [[9.567, 5.524, 0.0], [-9.567, 5.524, 0.0], [0.0, 0.0, 48.148]], "sites_fractional": [["Ga", 0.9979, 0.4952, 0.586], ["Ga", 0.1668, 0.8326, 0.5756], ["Ga", 0.0055, 0.0077, 0.5836], ["Ga", 0.1714, 0.3346, 0.581], ["Ga", 0.3321, 0.6647, 0.5801], ["Ga", 0.3367, 0.1673, 0.5838], ["Ga", 0.4999, 0.5, 0.5839], ["Ga", 0.666, 0.8325, 0.5835], ["Ga", 0.5009, 0.9963, 0.5852], ["Ga", 0.6671, 0.3346, 0.5846], ["Ga", 0.8325, 0.6695, 0.5855], ["Ga", 0.8371, 0.1659, 0.5728], ["N", 0.1603, 0.6622, 0.5689], ["N", 0.337, 0.9998, 0.5701], ["N", 0.1708, 0.1677, 0.5689], ["N", 0.3356, 0.4996, 0.5682], ["N", 0.4999, 0.8338, 0.5693], ["N", 0.5019, 0.332, 0.5699], ["N", 0.6679, 0.6677, 0.5698], ["N", 0.8361, 0.9976, 0.5686], ["N", 0.6674, 0.1659, 0.5701], ["N", 0.8356, 0.5021, 0.5716], ["N", 0.0004, 0.8369, 0.5706], ["N", 0.0037, 0.3351, 0.5684], ["Ga", 0.1654, 0.6643, 0.5279], ["Ga", 0.3357, 0.0021, 0.5284], ["Ga", 0.1675, 0.1667, 0.5287], ["Ga", 0.3348, 0.4998, 0.5282], ["Ga", 0.5007, 0.834, 0.5289], ["Ga", 0.5003, 0.3338, 0.5294], ["Ga", 0.6664, 0.6661, 0.5294], ["Ga", 0.8334, 0.9967, 0.5276], ["Ga", 0.6639, 0.167, 0.5283], ["Ga", 0.8338, 0.5006, 0.5302], ["Ga", 0.9976, 0.8332, 0.5286], ["Ga", 0.0032, 0.3365, 0.5275], ["N", 0.0, 0.5, 0.5155], ["N", 0.1667, 0.8333, 0.5155], ["N", 0.0, 0.0, 0.5155], ["N", 0.1667, 0.3333, 0.5155], ["N", 0.3333, 0.6667, 0.5155], ["N", 0.3333, 0.1667, 0.5155], ["N", 0.5, 0.5, 0.5155], ["N", 0.6667, 0.8333, 0.5155], ["N", 0.5, 0.0, 0.5155], ["N", 0.6667, 0.3333, 0.5155], ["N", 0.8333, 0.6667, 0.5155], ["N", 0.8333, 0.1667, 0.5155], ["Ga", 0.0, 0.5, 0.4749], ["Ga", 0.1667, 0.8333, 0.4749], ["Ga", 0.0, 0.0, 0.4749], ["Ga", 0.1667, 0.3333, 0.4749], ["Ga", 0.3333, 0.6667, 0.4749], ["Ga", 0.3333, 0.1667, 0.4749], ["Ga", 0.5, 0.5, 0.4749], ["Ga", 0.6667, 0.8333, 0.4749], ["Ga", 0.5, 0.0, 0.4749], ["Ga", 0.6667, 0.3333, 0.4749], ["Ga", 0.8333, 0.6667, 0.4749], ["Ga", 0.8333, 0.1667, 0.4749], ["N", 0.1667, 0.6667, 0.4616], ["N", 0.3333, 1.0, 0.4616], ["N", 0.1667, 0.1667, 0.4616], ["N", 0.3333, 0.5, 0.4616], ["N", 0.5, 0.8333, 0.4616], ["N", 0.5, 0.3333, 0.4616], ["N", 0.6667, 0.6667, 0.4616], ["N", 0.8333, 1.0, 0.4616], ["N", 0.6667, 0.1667, 0.4616], ["N", 0.8333, 0.5, 0.4616], ["N", 0.0, 0.8333, 0.4616], ["N", 1.0, 0.3333, 0.4616], ["Ga", 0.1667, 0.6667, 0.4209], ["Ga", 0.3333, 1.0, 0.4209], ["Ga", 0.1667, 0.1667, 0.4209], ["Ga", 0.3333, 0.5, 0.4209], ["Ga", 0.5, 0.8333, 0.4209], ["Ga", 0.5, 0.3333, 0.4209], ["Ga", 0.6667, 0.6667, 0.4209], ["Ga", 0.8333, 1.0, 0.4209], ["Ga", 0.6667, 0.1667, 0.4209], ["Ga", 0.8333, 0.5, 0.4209], ["Ga", 0.0, 0.8333, 0.4209], ["Ga", 1.0, 0.3333, 0.4209], ["N", 0.0, 0.5, 0.4076], ["N", 0.1667, 0.8333, 0.4076], ["N", 0.0, 0.0, 0.4076], ["N", 0.1667, 0.3333, 0.4076], ["N", 0.3333, 0.6667, 0.4076], ["N", 0.3333, 0.1667, 0.4076], ["N", 0.5, 0.5, 0.4076], ["N", 0.6667, 0.8333, 0.4076], ["N", 0.5, 0.0, 0.4076], ["N", 0.6667, 0.3333, 0.4076], ["N", 0.8333, 0.6667, 0.4076], ["N", 0.8333, 0.1667, 0.4076], ["Ga", 0.0, 0.5, 0.367], ["Ga", 0.1667, 0.8333, 0.367], ["Ga", 0.0, 0.0, 0.367], ["Ga", 0.1667, 0.3333, 0.367], ["Ga", 0.3333, 0.6667, 0.367], ["Ga", 0.3333, 0.1667, 0.367], ["Ga", 0.5, 0.5, 0.367], ["Ga", 0.6667, 0.8333, 0.367], ["Ga", 0.5, 0.0, 0.367], ["Ga", 0.6667, 0.3333, 0.367], ["Ga", 0.8333, 0.6667, 0.367], ["Ga", 0.8333, 0.1667, 0.367], ["N", 0.1667, 0.6667, 0.3537], ["N", 0.3333, 1.0, 0.3537], ["N", 0.1667, 0.1667, 0.3537], ["N", 0.3333, 0.5, 0.3537], ["N", 0.5, 0.8333, 0.3537], ["N", 0.5, 0.3333, 0.3537], ["N", 0.6667, 0.6667, 0.3537], ["N", 0.8333, 1.0, 0.3537], ["N", 0.6667, 0.1667, 0.3537], ["N", 0.8333, 0.5, 0.3537], ["N", 0.0, 0.8333, 0.3537], ["N", 1.0, 0.3333, 0.3537], ["H", 0.3333, 1.0, 0.3325], ["H", 0.1667, 0.1667, 0.3325], ["H", 0.3333, 0.5, 0.3325], ["H", 0.5, 0.8333, 0.3325], ["H", 0.6667, 0.6667, 0.3325], ["H", 0.6667, 0.1667, 0.3325], ["H", 0.8333, 0.5, 0.3325], ["H", 0.0, 0.8333, 0.3325], ["H", 1.0, 0.3333, 0.3325], ["Ga", 0.0013, 0.501, 0.9987], ["Ga", 0.1659, 0.8307, 0.9978], ["Ga", 0.0015, 0.9961, 0.9994], ["Ga", 0.1654, 0.3271, 0.0102], ["Ga", 0.3306, 0.6568, 0.9997], ["Ga", 0.3396, 0.1781, 0.9996], ["Ga", 0.5021, 0.4992, 0.0094], ["Ga", 0.6683, 0.8367, 0.9975], ["Ga", 0.4957, 0.9982, 0.9965], ["Ga", 0.6726, 0.3337, 0.9995], ["Ga", 0.8313, 0.6633, 0.9976], ["Ga", 0.8348, 0.1643, 0.9991], ["N", 0.1688, 0.6654, 0.0125], ["N", 0.3323, 0.0035, 0.0114], ["N", 0.1669, 0.1614, 0.0146], ["N", 0.3331, 0.495, 0.0162], ["N", 0.4976, 0.8301, 0.0111], ["N", 0.5076, 0.3352, 0.015], ["N", 0.6672, 0.6704, 0.0126], ["N", 0.8342, 0.9984, 0.013], ["N", 0.6664, 0.1623, 0.0119], ["N", 0.8366, 0.5003, 0.013], ["N", 0.9982, 0.8285, 0.0124], ["N", 0.9998, 0.3327, 0.0132], ["Ga", 0.1666, 0.6671, 0.0534], ["Ga", 0.3333, 0.9994, 0.0527], ["Ga", 0.1665, 0.1626, 0.0554], ["Ga", 0.3337, 0.5019, 0.0569], ["Ga", 0.5005, 0.834, 0.0527], ["Ga", 0.501, 0.3309, 0.0555], ["Ga", 0.6706, 0.6709, 0.0544], ["Ga", 0.8336, 0.9999, 0.0535], ["Ga", 0.6659, 0.1652, 0.0531], ["Ga", 0.8337, 0.5005, 0.0535], ["Ga", 0.0002, 0.8323, 0.0531], ["Ga", 0.9966, 0.3334, 0.0549], ["N", 0.0, 0.5, 0.0672], ["N", 0.1667, 0.8333, 0.0672], ["N", 0.0, 0.0, 0.0672], ["N", 0.1667, 0.3333, 0.0672], ["N", 0.3333, 0.6667, 0.0672], ["N", 0.3333, 0.1667, 0.0672], ["N", 0.5, 0.5, 0.0672], ["N", 0.6667, 0.8333, 0.0672], ["N", 0.5, 0.0, 0.0672], ["N", 0.6667, 0.3333, 0.0672], ["N", 0.8333, 0.6667, 0.0672], ["N", 0.8333, 0.1667, 0.0672], ["Ga", 0.0, 0.5, 0.1079], ["Ga", 0.1667, 0.8333, 0.1079], ["Ga", 0.0, 0.0, 0.1079], ["Ga", 0.1667, 0.3333, 0.1079], ["Ga", 0.3333, 0.6667, 0.1079], ["Ga", 0.3333, 0.1667, 0.1079], ["Ga", 0.5, 0.5, 0.1079], ["Ga", 0.6667, 0.8333, 0.1079], ["Ga", 0.5, 0.0, 0.1079], ["Ga", 0.6667, 0.3333, 0.1079], ["Ga", 0.8333, 0.6667, 0.1079], ["Ga", 0.8333, 0.1667, 0.1079], ["N", 0.1667, 0.6667, 0.1212], ["N", 0.3333, 1.0, 0.1212], ["N", 0.1667, 0.1667, 0.1212], ["N", 0.3333, 0.5, 0.1212], ["N", 0.5, 0.8333, 0.1212], ["N", 0.5, 0.3333, 0.1212], ["N", 0.6667, 0.6667, 0.1212], ["N", 0.8333, 1.0, 0.1212], ["N", 0.6667, 0.1667, 0.1212], ["N", 0.8333, 0.5, 0.1212], ["N", 0.0, 0.8333, 0.1212], ["N", 1.0, 0.3333, 0.1212], ["Ga", 0.1667, 0.6667, 0.1618], ["Ga", 0.3333, 1.0, 0.1618], ["Ga", 0.1667, 0.1667, 0.1618], ["Ga", 0.3333, 0.5, 0.1618], ["Ga", 0.5, 0.8333, 0.1618], ["Ga", 0.5, 0.3333, 0.1618], ["Ga", 0.6667, 0.6667, 0.1618], ["Ga", 0.8333, 1.0, 0.1618], ["Ga", 0.6667, 0.1667, 0.1618], ["Ga", 0.8333, 0.5, 0.1618], ["Ga", 0.0, 0.8333, 0.1618], ["Ga", 1.0, 0.3333, 0.1618], ["N", 0.0, 0.5, 0.1751], ["N", 0.1667, 0.8333, 0.1751], ["N", 0.0, 0.0, 0.1751], ["N", 0.1667, 0.3333, 0.1751], ["N", 0.3333, 0.6667, 0.1751], ["N", 0.3333, 0.1667, 0.1751], ["N", 0.5, 0.5, 0.1751], ["N", 0.6667, 0.8333, 0.1751], ["N", 0.5, 0.0, 0.1751], ["N", 0.6667, 0.3333, 0.1751], ["N", 0.8333, 0.6667, 0.1751], ["N", 0.8333, 0.1667, 0.1751], ["Ga", 0.0, 0.5, 0.2158], ["Ga", 0.1667, 0.8333, 0.2158], ["Ga", 0.0, 0.0, 0.2158], ["Ga", 0.1667, 0.3333, 0.2158], ["Ga", 0.3333, 0.6667, 0.2158], ["Ga", 0.3333, 0.1667, 0.2158], ["Ga", 0.5, 0.5, 0.2158], ["Ga", 0.6667, 0.8333, 0.2158], ["Ga", 0.5, 0.0, 0.2158], ["Ga", 0.6667, 0.3333, 0.2158], ["Ga", 0.8333, 0.6667, 0.2158], ["Ga", 0.8333, 0.1667, 0.2158], ["N", 0.1667, 0.6667, 0.2291], ["N", 0.3333, 1.0, 0.2291], ["N", 0.1667, 0.1667, 0.2291], ["N", 0.3333, 0.5, 0.2291], ["N", 0.5, 0.8333, 0.2291], ["N", 0.5, 0.3333, 0.2291], ["N", 0.6667, 0.6667, 0.2291], ["N", 0.8333, 1.0, 0.2291], ["N", 0.6667, 0.1667, 0.2291], ["N", 0.8333, 0.5, 0.2291], ["N", 0.0, 0.8333, 0.2291], ["N", 1.0, 0.3333, 0.2291], ["H", 0.3333, 1.0, 0.2502], ["H", 0.1667, 0.1667, 0.2502], ["H", 0.3333, 0.5, 0.2502], ["H", 0.5, 0.8333, 0.2502], ["H", 0.6667, 0.6667, 0.2502], ["H", 0.6667, 0.1667, 0.2502], ["H", 0.8333, 0.5, 0.2502], ["H", 0.0, 0.8333, 0.2502], ["H", 1.0, 0.3333, 0.2502], ["O", 0.5455, 0.6303, 0.809], ["O", 0.031, 0.0442, 0.8617], ["Al", 0.1275, 0.5817, 0.7478], ["La", 0.39, 0.1189, 0.6697], ["O", 0.2865, 0.0019, 0.714], ["La", 0.7579, 0.7701, 0.8932], ["O", 0.7994, 0.6373, 0.9605], ["La", 0.6616, 0.0393, 0.7696], ["O", 0.3538, 0.0629, 0.8337], ["O", 0.5297, 0.3729, 0.768], ["O", 0.2162, 0.1981, 0.6696], ["La", 0.8018, 0.6733, 0.8024], ["O", 0.797, 0.466, 0.8147], ["O", 0.6711, 0.3212, 0.6228], ["O", 0.3768, 0.8896, 0.676], ["O", 0.5819, 0.9742, 0.9026], ["O", 0.0172, 0.0469, 0.6215], ["O", 0.4648, 0.5953, 0.7324], ["O", 0.9752, 0.347, 0.8399], ["La", 0.2832, 0.8393, 0.7992], ["O", 0.2557, 0.7527, 0.8448], ["O", 0.8755, 0.0245, 0.9116], ["O", 0.8644, 0.3048, 0.8973], ["O", 0.5983, 0.6637, 0.6758], ["O", 0.3267, 0.5912, 0.9642], ["Al", 0.1805, 0.1884, 0.6345], ["O", 0.2723, 0.2974, 0.7314], ["La", 0.7083, 0.4269, 0.7388], ["La", 0.0316, 0.057, 0.8053], ["La", 0.7747, 0.4429, 0.8664], ["O", 0.288, 0.9756, 0.8891], ["O", 0.923, 0.1741, 0.7813], ["O", 0.7001, 0.9666, 0.6726], ["Al", 0.35, 0.8812, 0.712], ["O", 0.5161, 0.0084, 0.6231], ["O", 0.7812, 0.8909, 0.8006], ["O", 0.6782, 0.8673, 0.6203], ["La", 0.8445, 0.8725, 0.6518], ["La", 0.1527, 0.527, 0.8652], ["O", 0.5095, 0.2542, 0.9089], ["O", 0.0632, 0.0013, 0.7556], ["La", 0.4674, 0.7714, 0.6516], ["La", 0.9461, 0.3944, 0.7942], ["O", 0.5322, 0.63, 0.9084], ["La", 0.3201, 0.1466, 0.7532], ["Al", 0.8554, 0.0087, 0.9488], ["O", 0.0091, 0.4551, 0.6226], ["O", 0.0458, 0.8357, 0.809], ["La", 0.9723, 0.6464, 0.9314], ["La", 0.3611, 0.4762, 0.7717], ["La", 0.8403, 0.1466, 0.8656], ["La", 0.1357, 0.4035, 0.9396], ["La", 0.5004, 0.5598, 0.8564], ["La", 0.4537, 0.773, 0.9319], ["La", 0.5562, 0.2501, 0.8093], ["La", 0.6551, 0.4984, 0.6496], ["La", 0.0262, 0.1903, 0.7378], ["O", 0.7757, 0.6634, 0.7471], ["La", 0.674, 0.1796, 0.9306], ["O", 0.5218, 0.3502, 0.6872], ["Al", 0.0337, 0.0391, 0.8991], ["O", 0.1184, 0.4232, 0.7413], ["O", 0.689, 0.8636, 0.9587], ["O", 0.4411, 0.0491, 0.7763], ["O", 0.8955, 0.8242, 0.696], ["O", 0.0045, 0.613, 0.8791], ["O", 0.1775, 0.3367, 0.6199], ["O", 0.7267, 0.2717, 0.7696], ["O", 0.6638, 0.1688, 0.8443], ["O", 0.6662, 0.3339, 0.9618], ["O", 0.157, 0.8221, 0.9596], ["Al", 0.6643, 0.0437, 0.7013], ["O", 0.3531, 0.2414, 0.9639], ["O", 0.0099, 0.4869, 0.9606], ["O", 0.3106, 0.154, 0.6214], ["O", 0.5151, 0.8806, 0.8053], ["O", 0.0047, 0.0122, 0.9617], ["O", 0.8571, 0.1633, 0.9605], ["O", 0.4813, 0.9914, 0.9582], ["O", 0.222, 0.5785, 0.9113], ["O", 0.7496, 0.5549, 0.9059], ["O", 0.5223, 0.9367, 0.724], ["La", 0.4669, 0.9573, 0.8616], ["O", 0.6218, 0.8279, 0.8542], ["La", 0.0196, 0.8039, 0.7307], ["La", 0.728, 0.1604, 0.6405], ["O", 0.8365, 0.6924, 0.6233], ["O", 0.2562, 0.5328, 0.6664], ["O", 0.9547, 0.557, 0.7498], ["O", 0.3016, 0.6452, 0.6169], ["La", 0.566, 0.4452, 0.9376], ["Al", 0.6179, 0.8126, 0.8175], ["Al", 0.1765, 0.4897, 0.6341], ["O", 0.5042, 0.4998, 0.6213], ["O", 0.7891, 0.0577, 0.7261], ["O", 0.7991, 0.6818, 0.852], ["O", 0.1874, 0.1787, 0.9111], ["O", 0.6606, 0.1824, 0.6837], ["La", 0.2723, 0.04, 0.9361], ["O", 0.2822, 0.4036, 0.8603], ["La", 0.6753, 0.7682, 0.7192], ["O", 0.2161, 0.7392, 0.7296], ["La", 0.359, 0.4359, 0.6932], ["La", 0.0857, 0.8292, 0.8598], ["La", 0.3318, 0.2041, 0.8703], ["O", 0.2354, 0.2432, 0.7896], ["O", 0.1903, 0.6044, 0.7829], ["O", 0.5395, 0.3763, 0.8486], ["O", 0.0043, 0.8671, 0.9059]]}, "structure_after_r2scan": {"lattice_angstrom": [[9.567, 5.524, 0.0], [-9.567, 5.524, 0.0], [0.0, 0.0, 48.148]], "sites_fractional": [["Ga", 0.9968, 0.4968, 0.5859], ["Ga", 0.1664, 0.834, 0.5764], ["Ga", 0.0043, 0.0091, 0.584], ["Ga", 0.1704, 0.3361, 0.5815], ["Ga", 0.3314, 0.6665, 0.5801], ["Ga", 0.3351, 0.1694, 0.5848], ["Ga", 0.4988, 0.5021, 0.5841], ["Ga", 0.6652, 0.8327, 0.5838], ["Ga", 0.5016, 0.9986, 0.5855], ["Ga", 0.6658, 0.3372, 0.5854], ["Ga", 0.8311, 0.6703, 0.5864], ["Ga", 0.8359, 0.1669, 0.5737], ["N", 0.1592, 0.6639, 0.5687], ["N", 0.3363, 0.002, 0.5705], ["N", 0.1698, 0.1693, 0.569], ["N", 0.3339, 0.5008, 0.5681], ["N", 0.4997, 0.8353, 0.5693], ["N", 0.5002, 0.3333, 0.5702], ["N", 0.6676, 0.6685, 0.5697], ["N", 0.8353, 0.999, 0.5687], ["N", 0.6675, 0.1691, 0.5701], ["N", 0.8345, 0.5035, 0.5716], ["N", 0.9997, 0.8381, 0.5709], ["N", 0.0027, 0.3359, 0.5685], ["Ga", 0.1652, 0.6646, 0.5282], ["Ga", 0.3356, 0.0024, 0.529], ["Ga", 0.1675, 0.1671, 0.529], ["Ga", 0.3346, 0.4998, 0.5285], ["Ga", 0.5007, 0.8342, 0.5292], ["Ga", 0.5001, 0.3339, 0.5298], ["Ga", 0.6665, 0.6663, 0.5297], ["Ga", 0.8334, 0.9971, 0.5281], ["Ga", 0.6642, 0.1674, 0.5287], ["Ga", 0.8335, 0.5009, 0.5305], ["Ga", 0.9974, 0.8332, 0.5291], ["Ga", 0.0029, 0.3364, 0.5279], ["N", 0.0, 0.5, 0.5155], ["N", 0.1667, 0.8333, 0.5155], ["N", 0.0, 0.0, 0.5155], ["N", 0.1667, 0.3333, 0.5155], ["N", 0.3333, 0.6667, 0.5155], ["N", 0.3333, 0.1667, 0.5155], ["N", 0.5, 0.5, 0.5155], ["N", 0.6667, 0.8333, 0.5155], ["N", 0.5, 0.0, 0.5155], ["N", 0.6667, 0.3333, 0.5155], ["N", 0.8333, 0.6667, 0.5155], ["N", 0.8333, 0.1667, 0.5155], ["Ga", 0.0, 0.5, 0.4749], ["Ga", 0.1667, 0.8333, 0.4749], ["Ga", 0.0, 0.0, 0.4749], ["Ga", 0.1667, 0.3333, 0.4749], ["Ga", 0.3333, 0.6667, 0.4749], ["Ga", 0.3333, 0.1667, 0.4749], ["Ga", 0.5, 0.5, 0.4749], ["Ga", 0.6667, 0.8333, 0.4749], ["Ga", 0.5, 0.0, 0.4749], ["Ga", 0.6667, 0.3333, 0.4749], ["Ga", 0.8333, 0.6667, 0.4749], ["Ga", 0.8333, 0.1667, 0.4749], ["N", 0.1667, 0.6667, 0.4616], ["N", 0.3333, 1.0, 0.4616], ["N", 0.1667, 0.1667, 0.4616], ["N", 0.3333, 0.5, 0.4616], ["N", 0.5, 0.8333, 0.4616], ["N", 0.5, 0.3333, 0.4616], ["N", 0.6667, 0.6667, 0.4616], ["N", 0.8333, 1.0, 0.4616], ["N", 0.6667, 0.1667, 0.4616], ["N", 0.8333, 0.5, 0.4616], ["N", 0.0, 0.8333, 0.4616], ["N", 1.0, 0.3333, 0.4616], ["Ga", 0.1667, 0.6667, 0.4209], ["Ga", 0.3333, 1.0, 0.4209], ["Ga", 0.1667, 0.1667, 0.4209], ["Ga", 0.3333, 0.5, 0.4209], ["Ga", 0.5, 0.8333, 0.4209], ["Ga", 0.5, 0.3333, 0.4209], ["Ga", 0.6667, 0.6667, 0.4209], ["Ga", 0.8333, 1.0, 0.4209], ["Ga", 0.6667, 0.1667, 0.4209], ["Ga", 0.8333, 0.5, 0.4209], ["Ga", 0.0, 0.8333, 0.4209], ["Ga", 1.0, 0.3333, 0.4209], ["N", 0.0, 0.5, 0.4076], ["N", 0.1667, 0.8333, 0.4076], ["N", 0.0, 0.0, 0.4076], ["N", 0.1667, 0.3333, 0.4076], ["N", 0.3333, 0.6667, 0.4076], ["N", 0.3333, 0.1667, 0.4076], ["N", 0.5, 0.5, 0.4076], ["N", 0.6667, 0.8333, 0.4076], ["N", 0.5, 0.0, 0.4076], ["N", 0.6667, 0.3333, 0.4076], ["N", 0.8333, 0.6667, 0.4076], ["N", 0.8333, 0.1667, 0.4076], ["Ga", 0.0, 0.5, 0.367], ["Ga", 0.1667, 0.8333, 0.367], ["Ga", 0.0, 0.0, 0.367], ["Ga", 0.1667, 0.3333, 0.367], ["Ga", 0.3333, 0.6667, 0.367], ["Ga", 0.3333, 0.1667, 0.367], ["Ga", 0.5, 0.5, 0.367], ["Ga", 0.6667, 0.8333, 0.367], ["Ga", 0.5, 0.0, 0.367], ["Ga", 0.6667, 0.3333, 0.367], ["Ga", 0.8333, 0.6667, 0.367], ["Ga", 0.8333, 0.1667, 0.367], ["N", 0.1667, 0.6667, 0.3537], ["N", 0.3333, 1.0, 0.3537], ["N", 0.1667, 0.1667, 0.3537], ["N", 0.3333, 0.5, 0.3537], ["N", 0.5, 0.8333, 0.3537], ["N", 0.5, 0.3333, 0.3537], ["N", 0.6667, 0.6667, 0.3537], ["N", 0.8333, 1.0, 0.3537], ["N", 0.6667, 0.1667, 0.3537], ["N", 0.8333, 0.5, 0.3537], ["N", 0.0, 0.8333, 0.3537], ["N", 1.0, 0.3333, 0.3537], ["H", 0.3333, 1.0, 0.3325], ["H", 0.1667, 0.1667, 0.3325], ["H", 0.3333, 0.5, 0.3325], ["H", 0.5, 0.8333, 0.3325], ["H", 0.6667, 0.6667, 0.3325], ["H", 0.6667, 0.1667, 0.3325], ["H", 0.8333, 0.5, 0.3325], ["H", 0.0, 0.8333, 0.3325], ["H", 1.0, 0.3333, 0.3325], ["Ga", 0.0007, 0.5011, 0.998], ["Ga", 0.1654, 0.831, 0.9974], ["Ga", 0.0, 0.9962, 0.9995], ["Ga", 0.1677, 0.3294, 0.0078], ["Ga", 0.3292, 0.6556, 0.9992], ["Ga", 0.339, 0.1768, 0.9994], ["Ga", 0.5005, 0.4991, 0.0082], ["Ga", 0.6668, 0.836, 0.9976], ["Ga", 0.4957, 0.9983, 0.9966], ["Ga", 0.6722, 0.3337, 0.999], ["Ga", 0.8308, 0.6628, 0.9972], ["Ga", 0.8336, 0.1639, 0.9989], ["N", 0.1679, 0.6655, 0.0125], ["N", 0.332, 0.0031, 0.0117], ["N", 0.1664, 0.1625, 0.0144], ["N", 0.333, 0.4953, 0.0165], ["N", 0.4965, 0.8297, 0.0114], ["N", 0.5073, 0.3357, 0.0148], ["N", 0.6666, 0.6699, 0.0127], ["N", 0.833, 0.9985, 0.0133], ["N", 0.6664, 0.1627, 0.0122], ["N", 0.836, 0.4999, 0.0131], ["N", 0.9977, 0.8288, 0.0124], ["N", 0.0005, 0.3326, 0.0128], ["Ga", 0.1664, 0.667, 0.0529], ["Ga", 0.3331, 0.9994, 0.0525], ["Ga", 0.1663, 0.1636, 0.0547], ["Ga", 0.3333, 0.5013, 0.0564], ["Ga", 0.5, 0.8338, 0.0524], ["Ga", 0.5013, 0.3315, 0.0549], ["Ga", 0.6701, 0.6704, 0.054], ["Ga", 0.8333, 0.9999, 0.0533], ["Ga", 0.6659, 0.1653, 0.0528], ["Ga", 0.8337, 0.5004, 0.0531], ["Ga", 0.0, 0.8322, 0.0528], ["Ga", 0.9974, 0.3335, 0.0541], ["N", 0.0, 0.5, 0.0672], ["N", 0.1667, 0.8333, 0.0672], ["N", 0.0, 0.0, 0.0672], ["N", 0.1667, 0.3333, 0.0672], ["N", 0.3333, 0.6667, 0.0672], ["N", 0.3333, 0.1667, 0.0672], ["N", 0.5, 0.5, 0.0672], ["N", 0.6667, 0.8333, 0.0672], ["N", 0.5, 0.0, 0.0672], ["N", 0.6667, 0.3333, 0.0672], ["N", 0.8333, 0.6667, 0.0672], ["N", 0.8333, 0.1667, 0.0672], ["Ga", 0.0, 0.5, 0.1079], ["Ga", 0.1667, 0.8333, 0.1079], ["Ga", 0.0, 0.0, 0.1079], ["Ga", 0.1667, 0.3333, 0.1079], ["Ga", 0.3333, 0.6667, 0.1079], ["Ga", 0.3333, 0.1667, 0.1079], ["Ga", 0.5, 0.5, 0.1079], ["Ga", 0.6667, 0.8333, 0.1079], ["Ga", 0.5, 0.0, 0.1079], ["Ga", 0.6667, 0.3333, 0.1079], ["Ga", 0.8333, 0.6667, 0.1079], ["Ga", 0.8333, 0.1667, 0.1079], ["N", 0.1667, 0.6667, 0.1212], ["N", 0.3333, 1.0, 0.1212], ["N", 0.1667, 0.1667, 0.1212], ["N", 0.3333, 0.5, 0.1212], ["N", 0.5, 0.8333, 0.1212], ["N", 0.5, 0.3333, 0.1212], ["N", 0.6667, 0.6667, 0.1212], ["N", 0.8333, 1.0, 0.1212], ["N", 0.6667, 0.1667, 0.1212], ["N", 0.8333, 0.5, 0.1212], ["N", 0.0, 0.8333, 0.1212], ["N", 1.0, 0.3333, 0.1212], ["Ga", 0.1667, 0.6667, 0.1618], ["Ga", 0.3333, 1.0, 0.1618], ["Ga", 0.1667, 0.1667, 0.1618], ["Ga", 0.3333, 0.5, 0.1618], ["Ga", 0.5, 0.8333, 0.1618], ["Ga", 0.5, 0.3333, 0.1618], ["Ga", 0.6667, 0.6667, 0.1618], ["Ga", 0.8333, 1.0, 0.1618], ["Ga", 0.6667, 0.1667, 0.1618], ["Ga", 0.8333, 0.5, 0.1618], ["Ga", 0.0, 0.8333, 0.1618], ["Ga", 1.0, 0.3333, 0.1618], ["N", 0.0, 0.5, 0.1751], ["N", 0.1667, 0.8333, 0.1751], ["N", 0.0, 0.0, 0.1751], ["N", 0.1667, 0.3333, 0.1751], ["N", 0.3333, 0.6667, 0.1751], ["N", 0.3333, 0.1667, 0.1751], ["N", 0.5, 0.5, 0.1751], ["N", 0.6667, 0.8333, 0.1751], ["N", 0.5, 0.0, 0.1751], ["N", 0.6667, 0.3333, 0.1751], ["N", 0.8333, 0.6667, 0.1751], ["N", 0.8333, 0.1667, 0.1751], ["Ga", 0.0, 0.5, 0.2158], ["Ga", 0.1667, 0.8333, 0.2158], ["Ga", 0.0, 0.0, 0.2158], ["Ga", 0.1667, 0.3333, 0.2158], ["Ga", 0.3333, 0.6667, 0.2158], ["Ga", 0.3333, 0.1667, 0.2158], ["Ga", 0.5, 0.5, 0.2158], ["Ga", 0.6667, 0.8333, 0.2158], ["Ga", 0.5, 0.0, 0.2158], ["Ga", 0.6667, 0.3333, 0.2158], ["Ga", 0.8333, 0.6667, 0.2158], ["Ga", 0.8333, 0.1667, 0.2158], ["N", 0.1667, 0.6667, 0.2291], ["N", 0.3333, 1.0, 0.2291], ["N", 0.1667, 0.1667, 0.2291], ["N", 0.3333, 0.5, 0.2291], ["N", 0.5, 0.8333, 0.2291], ["N", 0.5, 0.3333, 0.2291], ["N", 0.6667, 0.6667, 0.2291], ["N", 0.8333, 1.0, 0.2291], ["N", 0.6667, 0.1667, 0.2291], ["N", 0.8333, 0.5, 0.2291], ["N", 0.0, 0.8333, 0.2291], ["N", 1.0, 0.3333, 0.2291], ["H", 0.3333, 1.0, 0.2502], ["H", 0.1667, 0.1667, 0.2502], ["H", 0.3333, 0.5, 0.2502], ["H", 0.5, 0.8333, 0.2502], ["H", 0.6667, 0.6667, 0.2502], ["H", 0.6667, 0.1667, 0.2502], ["H", 0.8333, 0.5, 0.2502], ["H", 0.0, 0.8333, 0.2502], ["H", 1.0, 0.3333, 0.2502], ["O", 0.5468, 0.6369, 0.8096], ["O", 0.0259, 0.0412, 0.8613], ["Al", 0.1279, 0.57, 0.7423], ["La", 0.3854, 0.1235, 0.6707], ["O", 0.2874, 0.0046, 0.7128], ["La", 0.7539, 0.7676, 0.8926], ["O", 0.7971, 0.6341, 0.9605], ["La", 0.6592, 0.0366, 0.7695], ["O", 0.3479, 0.0518, 0.8335], ["O", 0.5387, 0.382, 0.769], ["O", 0.1992, 0.1966, 0.6711], ["La", 0.7931, 0.6694, 0.8018], ["O", 0.7925, 0.4653, 0.814], ["O", 0.6669, 0.3288, 0.6234], ["O", 0.3784, 0.8927, 0.6756], ["O", 0.5702, 0.9669, 0.9034], ["O", 0.0149, 0.0503, 0.6216], ["O", 0.4685, 0.5991, 0.7352], ["O", 0.9675, 0.3364, 0.8385], ["La", 0.2789, 0.8257, 0.7969], ["O", 0.2448, 0.741, 0.8421], ["O", 0.8701, 0.0184, 0.9116], ["O", 0.9135, 0.3114, 0.9001], ["O", 0.5933, 0.669, 0.6764], ["O", 0.3235, 0.5845, 0.9647], ["Al", 0.1753, 0.1923, 0.6356], ["O", 0.2737, 0.3081, 0.7366], ["La", 0.7088, 0.4245, 0.739], ["La", 0.0376, 0.0602, 0.8025], ["La", 0.7684, 0.443, 0.8646], ["O", 0.2797, 0.9704, 0.8882], ["O", 0.9535, 0.1965, 0.7771], ["O", 0.7027, 0.9738, 0.672], ["Al", 0.3481, 0.8817, 0.7115], ["O", 0.5199, 0.0139, 0.6229], ["O", 0.7769, 0.9042, 0.7995], ["O", 0.6771, 0.8649, 0.6204], ["La", 0.8444, 0.8759, 0.6528], ["La", 0.1404, 0.5186, 0.8654], ["O", 0.5011, 0.2435, 0.9099], ["O", 0.069, 0.0126, 0.7539], ["La", 0.4677, 0.7733, 0.6515], ["La", 0.945, 0.397, 0.7932], ["O", 0.5289, 0.6256, 0.9085], ["La", 0.323, 0.147, 0.7527], ["Al", 0.8491, 0.0046, 0.9486], ["O", 0.0067, 0.4573, 0.6224], ["O", 0.0415, 0.8298, 0.8058], ["La", 0.9721, 0.6489, 0.9301], ["La", 0.367, 0.4716, 0.7751], ["La", 0.84, 0.142, 0.8654], ["La", 0.0992, 0.3833, 0.9348], ["La", 0.4932, 0.5583, 0.8569], ["La", 0.4408, 0.7594, 0.9315], ["La", 0.5406, 0.2435, 0.8092], ["La", 0.6418, 0.5031, 0.6513], ["La", 0.0244, 0.1938, 0.7326], ["O", 0.7832, 0.6684, 0.7481], ["La", 0.6637, 0.1706, 0.9297], ["O", 0.5133, 0.3523, 0.6884], ["Al", 0.0281, 0.0341, 0.8986], ["O", 0.124, 0.4315, 0.7244], ["O", 0.6853, 0.861, 0.9593], ["O", 0.4367, 0.0417, 0.7754], ["O", 0.8921, 0.8183, 0.696], ["O", 0.9977, 0.611, 0.8784], ["O", 0.1743, 0.3403, 0.6203], ["O", 0.724, 0.266, 0.7694], ["O", 0.6594, 0.1738, 0.8489], ["O", 0.6614, 0.3263, 0.9617], ["O", 0.156, 0.8243, 0.9596], ["Al", 0.6598, 0.0408, 0.7014], ["O", 0.3512, 0.2399, 0.9642], ["O", 0.0014, 0.4866, 0.9603], ["O", 0.3064, 0.1593, 0.6222], ["O", 0.5121, 0.8834, 0.8065], ["O", 0.9993, 0.0121, 0.9621], ["O", 0.8498, 0.1592, 0.9603], ["O", 0.4818, 0.9928, 0.9586], ["O", 0.2174, 0.5832, 0.911], ["O", 0.7447, 0.5484, 0.9056], ["O", 0.5183, 0.9323, 0.7238], ["La", 0.4598, 0.9531, 0.8612], ["O", 0.6283, 0.8353, 0.8546], ["La", 0.0185, 0.8019, 0.7318], ["La", 0.7273, 0.1699, 0.6421], ["O", 0.8329, 0.6928, 0.6238], ["O", 0.2573, 0.5423, 0.6658], ["O", 0.9557, 0.5467, 0.7472], ["O", 0.2971, 0.6505, 0.6166], ["La", 0.5617, 0.4404, 0.9366], ["Al", 0.619, 0.8189, 0.8181], ["Al", 0.1751, 0.4953, 0.6341], ["O", 0.4965, 0.5057, 0.6211], ["O", 0.7815, 0.0476, 0.7261], ["O", 0.7946, 0.6784, 0.8515], ["O", 0.1815, 0.1737, 0.9105], ["O", 0.6574, 0.1838, 0.6854], ["La", 0.2739, 0.0417, 0.9346], ["O", 0.2762, 0.4016, 0.8608], ["La", 0.6767, 0.7693, 0.7209], ["O", 0.2149, 0.7437, 0.73], ["La", 0.3435, 0.4465, 0.6975], ["La", 0.0814, 0.8258, 0.8579], ["La", 0.3188, 0.1981, 0.8682], ["O", 0.2687, 0.232, 0.7952], ["O", 0.1892, 0.5754, 0.7775], ["O", 0.5299, 0.3747, 0.8488], ["O", 0.9995, 0.8634, 0.9056]]}, "definitions": "The barrier for holes is the channel's valence edge less the insulator's, and that for electrons is the insulator's conduction edge less the channel's. By our own rule, the glass's valence edge passes over one filled level for every 20 anions, which in oxides usually puts it 0.2 to 0.7 eV under the highest, and with nitrogen can put it further. Its conduction edge passes over up to as many empty levels that are spread over fewer than ten atoms.", "run_times": ["r²SCAN and HSE06 on the channel's crystal (4 atoms): 11 s on 16 vCPUs (Intel Xeon).", "melt, quench and vibrations of the glass with PET-MAD, 6 runs (100 atoms): 1,351 to 2,062 s each on 4 vCPUs (AMD EPYC).", "r²SCAN relaxation of the glass in the DFT code, 6 runs (100 atoms): 191 to 629 s each on 16 vCPUs (AMD EPYC, Intel Xeon).", "levels of the glass in the DFT code, once with HSE06 and twice with dielectric-dependent PBE0, 6 runs (100 atoms): 270 to 634 s each on 16 vCPUs (AMD EPYC, Intel Xeon).", "melt and quench of the insulator on the channel with PET-MAD, 10 runs (277 atoms): 953 to 3,309 s each on 16 vCPUs (AMD EPYC, Intel Xeon).", "r²SCAN relaxation of the stack in the DFT code, 10 runs (367 atoms): 498 to 1,137 s each on 16 vCPUs (AMD EPYC, Intel Xeon)."]}